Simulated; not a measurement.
{"formula": "MoFe2B4", "space_group": "Immm", "property": "Raman spectrum", "method": {"name": "harmonic modes at Γ, from force constants by displacements in r²SCAN", "program": "The DFT code, with our own scripts for the modes and their symmetries", "known_error": "In our tests on 8 metals, half of 23 measured Raman lines were met within 2.1%, but three were 13 to 15% off."}, "notes": ["Only a few kinds of bond are examined in naming a mode's motion, so it may also stretch others.", "The lines' areas aren't calculated.", "The magnetic order has less symmetry than the atoms, and the modes are averaged over its domains, so any splitting that it causes is left out.", "Scattering by magnons is left out.", "The k-points can move a metal's low modes far: in our tests a denser mesh raised one by half in one metal, and made a large imaginary one real in another.", "The remaining notes are on the crystal's structure and ground state.", "r²SCAN puts the magnetic metals Cr, Fe and Co too low in energy beside many of their compounds, so one that has been made can seem unstable, most of all where that element is among its competing phases.", "r²SCAN can give a metal moments that are too large, or that the real one lacks, and can choose the wrong order."], "caution": "Some of these results are doubtful; see the notes after them.", "values": {"lines_allowed_by_symmetry": 9, "strongest_line_cm-1": null, "strongest_line_percent_of_area": null, "strongest_line_efficiency_1e-9_per_cm_per_sr": null, "total_efficiency_1e-9_per_cm_per_sr": null, "lines": [{"frequency_cm-1": 225, "symmetry": "B3g", "kinetic_energy_and_motion": "Fe 91%"}, {"frequency_cm-1": 231, "symmetry": "B2g", "kinetic_energy_and_motion": "Fe 97%"}, {"frequency_cm-1": 312, "symmetry": "Ag", "kinetic_energy_and_motion": "Fe 99%"}, {"frequency_cm-1": 458, "symmetry": "B2g", "kinetic_energy_and_motion": "B 97%"}, {"frequency_cm-1": 486, "symmetry": "B3g", "kinetic_energy_and_motion": "B 94%"}, {"frequency_cm-1": 564, "symmetry": "Ag", "kinetic_energy_and_motion": "B 100%"}, {"frequency_cm-1": 619, "symmetry": "B3g", "kinetic_energy_and_motion": "B 97%"}, {"frequency_cm-1": 732, "symmetry": "Ag", "kinetic_energy_and_motion": "B 99%; stretches B–B"}, {"frequency_cm-1": 825, "symmetry": "B2g", "kinetic_energy_and_motion": "B 100%; stretches B–B"}], "optical_modes_by_where_symmetry_allows_them": {"Raman": "3Ag + 3B2g + 3B3g", "infrared": "3B1u + 3B2u + 3B3u"}}, "structure": {"cell": {"a": 2.968, "b": 3.103, "c": 12.72}, "sites": [["Mo", "2a", 0, 0, 0], ["Fe", "4j", 0.5, 0, 0.1842], ["B", "4i", 0, 0, 0.4273], ["B", "4j", 0.5, 0, 0.3504]], "relaxed_in": "r²SCAN", "starting_structure": "a calculated one from the Materials Project"}, "ground_state": {"method": "r²SCAN", "program": "dft", "energy_above_hull_meV_per_atom": 30, "magnetic_order": "antiferromagnetic"}, "notes_on_the_results": {"notes": ["In r²SCAN the crystal has no gap, so any laser would be in resonance.", "A separate calculation of its harmonic spectrum, by frozen waves, found no imaginary mode at its own wavevectors.", "The remaining notes are on the crystal's structure and ground state.", "In its magnetic order, a distortion strains the crystal by up to 0.2%, which is averaged out in the structure that is given."]}, "run_times": {"this_property": ["r²SCAN finite-difference Γ-point phonons with their ground state (14 atoms, 864 k-points, spin-polarised): 28 min on 16 vCPUs (AMD EPYC)."]}}